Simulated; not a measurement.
{"formula": "TlErS2", "space_group": "R-3m", "property": "large polarons", "method": {"name": "r²SCAN+rVV10, by Fröhlich's model and Feynman's solution of it, from the band masses, the Born charges and the vibrations at Γ, with the response to a field in r²SCAN", "program": "our DFT code", "known_error": "In our tests on six simple semiconductors and halides, the electrons' coupling lay within 20% of the value that follows from measurements in five (listed by Devreese, arXiv:cond-mat/0004497) and was half of it in CuCl (whose measured phonon we took from memory), and holes, edges of d or f bands and compounds of Pb, Bi or Po weren't tested; none of those tests used our PAW files with 4f in the core."}, "notes": ["Spin–orbit coupling is left out. Where an edge is made of the levels of Tl, other than s levels, it can change that carrier's mass severalfold, and the other values change with the mass.", "With 4f held in the core, the band edges are those of the other electrons, and the real crystal may have a 4f level between them.", "Masses are in electron masses, at the polar phonons' energy from each band edge, and α is the Fröhlich coupling. The model leaves out short-range forces, which can trap a carrier whatever its α.", "Here k is in the reciprocal vectors of the cell that is given.", "The remaining notes are on the crystal's structure and ground state.", "Er is calculated as trivalent, with its 4f electrons held in the core, so their moment and levels are left out. Its PAW file is pslibrary's, regenerated with an added f projector that was set by agreement with VASP.", "The gap in r²SCAN+rVV10 is typically 20 to 30% too narrow, by our tests.", "With spin–orbit coupling a gap in r²SCAN+rVV10 is usually too narrow, so it needn't be nearer the real one than the gap without.", "The ground state's values with spin–orbit coupling are our DFT code's without it, plus the changes that VASP finds in r²SCAN, since our DFT code can't add it with our PAW files that hold 4f electrons in the core."], "caution": "The crystal's structure or ground state is in some doubt; see the notes after the results.", "structure": {"cell": {"a": 3.945, "c": 22.391}, "sites": [["Tl", "3a", 0, 0, 0], ["Er", "3b", 0, 0, 0.5], ["S", "6c", 0, 0, 0.2326]], "relaxed_in": "r²SCAN+rVV10", "starting_structure": "a measured one from the Crystallography Open Database"}, "values": {"electron_frohlich_coupling": 2.35, "electron_polaron_binding_meV": 69, "electron_polaron_mass_m_e": 1.6, "hole_frohlich_coupling": 1.43, "hole_polaron_binding_meV": 42, "hole_polaron_mass_m_e": 0.46, "mean_longitudinal_polar_phonon_meV": 28}, "ground_state": {"method": "r²SCAN+rVV10", "program": "our DFT code", "energy_above_hull_meV_per_atom": 0, "magnetic_order_without_4f_moments": "none"}, "notes_on_the_results": {"notes": ["ε∞ is 6.69 and ε₀ is 22.0, and 1/ε∞ − 1/ε₀, as a mean over directions, is 0.103. The longitudinal polar modes that screen most lie between 12 and 36 meV. One mean stands for them only roughly.", "Electrons, at the zone-boundary point k = (0, 0.5, 1): the conductivity mass is 0.98, and α uses ⟨√m⟩² = 1.0. Summed over the polar modes, α is 2.35, and with a mean phonon of 28 meV the length √(ħ/2mω) is 11.5 Å. The polaron is bound by 68.9 meV, and its mass is 1.6.", "Holes, at the zone-boundary point k = (0, 0, 1.5): the conductivity mass is 0.34, and α uses ⟨√m⟩² = 0.38. Summed over the polar modes, α is 1.43, and with a mean phonon of 28 meV the length √(ħ/2mω) is 18.8 Å. The polaron is bound by 41.6 meV, and its mass is 0.46. With the band's anisotropy, the coupling is taken to add to the polaron's mass as α = 1.67 would in a round band. By direction and band, the masses run from about 0.18 to 0.62 or more, so one mass stands for them only roughly.", "The remaining notes are on the crystal's structure and ground state.", "The ground state's band edges weren't searched for again with spin–orbit coupling, so its gap with that may be too wide."]}, "run_times": {"this_property": ["Our DFT code, r²SCAN+rVV10 finite-difference Γ-point phonons with their ground state (4 atoms, 196 k-points): 70 s on 16 vCPUs (Intel Xeon).", "Our DFT code, r²SCAN DFPT permittivity and Born charges with their ground state (4 atoms, 196 k-points, 256-point k-mesh for the field's response in a reduced basis, 2,160-point k-mesh for the sum of the electric susceptibility): 2.7 min on 4 vCPUs (AMD EPYC).", "Our DFT code, r²SCAN+rVV10 single point with band energies, 2 runs (4 atoms, 100 k-points): 7 s (bands at 56 k-points) and 10 s (bands at 98 k-points) on 4 vCPUs (AMD EPYC).", "Together these used 31 vCPU-minutes."]}}